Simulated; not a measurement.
{"formula": "NiPt2Zn8", "space_group": "Immm", "property": "relaxed structure and formation energy", "method": {"name": "r²SCAN", "program": "our DFT code", "known_error": "On alloys and other crystals with few anions or none in our tests, it missed measured formation enthalpies by 0.05 eV per atom and volumes by 1.5% on average. Its competing phases and elements may have used any of our builds. Put on one zero, their energies agreed within 0.13 meV per atom in nine of ten, but about one magnetic run in fifty ended in another state."}, "notes": ["A learned potential took the relaxation's first steps, and DFT finished it. No distortion of lower symmetry was looked for, except any that an order of spins or orbitals brings, so the crystal may be unstable against one.", "The values with spin–orbit coupling rest on a further run, with no atom moved. All the others leave it out. In our tests on six compounds, our DFT code and VASP differed by 0.01 eV per atom on average in the coupling's effect on the formation energy.", "The hull is built from a list of measured and predicted phases of these elements, in the same method. Most of those were relaxed by a learned potential and then loosely by DFT, which in a few left the potential's cell as it was.", "In our tests the cohesive energies of 22 transition metals missed by 0.4 eV per atom on average, and a compound carries its elements' errors in proportion.", "The states at the Fermi level are averaged over about 0.1 eV.", "A label such as Zn1 counts that element's sites, in the structure's order.", "The formation energy is relative to ferromagnetic fcc Ni, fcc Pt and hcp Zn.", "Our list of phases has no other structure of this formula, so none was compared."], "values": {"formation_energy_eV_per_atom": -0.343, "energy_above_hull_meV_per_atom": 38, "cohesive_energy_eV_per_atom": 2.87, "band_gap_eV": 0.0, "states_at_fermi_level_per_eV_per_atom": 0.25, "unenhanced_sommerfeld_coefficient_mJ_per_K2_per_mol_of_atoms": 0.59, "density_g_per_cm3": 10.44, "volume_Å3_per_atom": 14.05, "magnetic_order": "none", "formation_energy_with_spin_orbit_eV_per_atom": -0.33, "band_gap_with_spin_orbit_eV": 0.0, "states_at_fermi_level_with_spin_orbit_per_eV_per_atom": 0.25, "dimensions_of_bonding": 3, "is_polar": false, "nearest_neighbours_Å": {"Ni–Zn": 2.5, "Pt–Zn": 2.59, "Zn–Zn": 2.59}, "neighbours": {"Ni": "12 Zn (4 at 2.50, 4 at 2.60 and 4 at 2.87 Å) [cuboctahedron]", "Pt": "10 Zn at 2.59 to 2.67 Å", "Zn1": "7 Zn (4 at 2.59, 2 at 2.61 and 1 at 2.65 Å), 2 Pt at 2.66 Å and 2 Ni at 2.87 Å", "Zn2": "2 Ni at 2.60 Å, 8 Zn (2 at 2.61, 4 at 2.78 and 2 at 2.83 Å) and 2 Pt at 2.67 Å [distorted cuboctahedron]", "Zn3": "1 Ni at 2.50 Å, 3 Pt (2 at 2.59 and 1 at 2.60 Å) and 6 Zn at 2.59 to 2.91 Å"}, "shortest_distances_of_other_pairs_Å": {"Ni–Pt": 3.37}, "lowest_mixture_of_other_formulas": [{"formula": "PtZn3", "space_group": "I4/mmm", "share_of_atoms": 0.727, "formation_energy_eV_per_atom": -0.441, "structure_is_from": "the Materials Project"}, {"formula": "Ni16Zn53", "space_group": "Cmce", "share_of_atoms": 0.17, "formation_energy_eV_per_atom": -0.201, "structure_is_from": "the Materials Project"}, {"formula": "NiZn", "space_group": "P4/mmm", "share_of_atoms": 0.103, "formation_energy_eV_per_atom": -0.254, "structure_is_from": "the Materials Project"}], "energy_above_that_mixture_meV_per_atom": 38}, "structure": {"cell": {"a": 4.051, "b": 6.718, "c": 11.36}, "sites": [["Ni", "2a", 0, 0, 0], ["Pt", "4i", 0, 0, 0.297], ["Zn", "4h", 0, 0.1975, 0.5], ["Zn", "4j", 0.5, 0, 0.1439], ["Zn", "8l", 0, 0.2838, 0.142]], "relaxed_in": "r²SCAN", "before_relaxation": {"source": "a calculated one from the Alexandria database", "space_group": "Immm", "cell": {"a": 4.148, "b": 6.881, "c": 11.298}, "sites": [["Ni", "2a", 0, 0, 0], ["Pt", "4i", 0, 0, 0.294], ["Zn", "4h", 0, 0.194, 0.5], ["Zn", "4j", 0.5, 0, 0.142], ["Zn", "8l", 0, 0.2879, 0.1424]]}}, "notes_on_the_results": {"notes": ["No lower state came from starting with parallel or opposed spins."]}, "run_times": {"relaxation_and_ground_state": ["The learned potential PET-OMat, first guess at the structure, which DFT may not use (11 atoms): 11 s on 4 vCPUs (AMD EPYC).", "Our DFT code, r²SCAN single point, 8 runs (11 atoms): from 13 s (72 k-points, spin-polarised) to 29 s (576 k-points) on 4 vCPUs (AMD EPYC), summing to 2.7 min.", "Our DFT code, r²SCAN single point, 4 runs (22 atoms, spin-polarised, light settings): from 20 s (144 k-points) to 24 s (150 k-points) on 16 vCPUs (AMD EPYC), summing to 88 s.", "Our DFT code, r²SCAN relaxation, 2 runs (11 atoms): 12 s (288 k-points, 5 steps) and 24 s (576 k-points, 8 steps) on 16 vCPUs (AMD EPYC).", "Our DFT code, r²SCAN single point with band energies (11 atoms, 300 k-points, bands at 233 k-points): 14 s on 16 vCPUs (AMD EPYC).", "Our DFT code, r²SCAN single point with density of states (11 atoms, 135 k-points, 1,080-point k-mesh for the density of states): 11 s on 16 vCPUs (AMD EPYC).", "Our DFT code, r²SCAN+SOC single point with density of states (11 atoms, 135 k-points, 1,080-point k-mesh for the density of states): 32 s on 16 vCPUs (AMD EPYC).", "Together these used 60 vCPU-minutes."]}}